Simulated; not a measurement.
{"series": "The ions of TiX4, in the gas", "what_changes": "the ligand X", "about": "These values are gathered from the members' own records, and the series may have further members that aren't given here. A pair of members is compared in the methods that have both. The methods disagree on it if two put it in opposite orders, each by more than any stated margin, and it's otherwise too close to tell if one is within that margin. Signs are counted likewise. A percentage is null where the mean size is within the margin. Agreement between methods doesn't show that they're right.", "quantities": [{"quantity": "the vertical ionisation energy, in eV", "methods_and_checks": ["Single points in PySCF, in a triple-zeta basis with diffuse functions (quadruple zeta for CCSD(T)), on ωB97X-D3(BJ) structures, with a shared spin–orbit shift and, unless the value is vertical, zero-point energy. A member may never have been made. The check that follows covers only the members that are marked as within it. On 24 measured vertical ionisation energies of transition metals' compounds (d⁰ and d¹⁰ halides and oxides, metallocenes and two carbonyls), ωB97M-V is off by a mean of 0.22 eV (2.3%), which passes the limit of 5% that was set beforehand, as do its trends."], "members": [{"member": "TiH4 (X = H)", "note": "In the reference determinant of B2GP-PLYP-D3(BJ), TiH4⁺ at the neutral's structure is a mixture of spins (⟨S²⟩ is 1.11, against 0.75 for a pure doublet), which makes B2GP-PLYP-D3(BJ) less sure.", "ωB97M-V": 11.29, "PBE0-D3(BJ)": 11.07, "r²SCAN-D4": 11.02, "B2GP-PLYP-D3(BJ)": 11.49, "CCSD(T)": 11.23}, {"member": "TiMe4 (X = Me)", "note": "In B2GP-PLYP-D3(BJ), TiMe4⁺ at the neutral's structure slid away from the electronic state that it started in.", "ωB97M-V": 9.53, "PBE0-D3(BJ)": 9.2, "r²SCAN-D4": 9.01, "B2GP-PLYP-D3(BJ)": 9.46, "CCSD(T)": 9.53}, {"member": "TiEt4 (X = Et)", "ωB97M-V": 8.69, "PBE0-D3(BJ)": 8.33, "r²SCAN-D4": 8.1, "B2GP-PLYP-D3(BJ)": 8.59}, {"member": "Ti(CF3)4 (X = CF3, trifluoromethyl)", "note": "ωB97M-V probably spreads the hole over the fluorines too widely. For 112 smaller fluorides where r²SCAN is similarly low, its vertical ionisation energy was a median 0.31 eV (2%) below CCSD(T)'s, and mostly 0.1 to 0.5 eV. In the reference determinant of B2GP-PLYP-D3(BJ), Ti(CF3)4⁺ at the neutral's structure is a mixture of spins (⟨S²⟩ is 1.20, against 0.75 for a pure doublet), which makes B2GP-PLYP-D3(BJ) less sure.", "ωB97M-V": 11.62, "PBE0-D3(BJ)": 11.23, "r²SCAN-D4": 10.68, "B2GP-PLYP-D3(BJ)": 11.9}, {"member": "Ti(vinyl)4 (X = vinyl, vinyl)", "note": "In B2GP-PLYP-D3(BJ), Ti(vinyl)4⁺ at the neutral's structure slid away from the electronic state that it started in.", "ωB97M-V": 9.32, "PBE0-D3(BJ)": 8.94, "r²SCAN-D4": 8.64, "B2GP-PLYP-D3(BJ)": 9.33, "CCSD(T)": 9.48}, {"member": "Ti(SiH3)4 (X = SiH3, silyl)", "note": "In the reference determinant of CCSD(T), Ti(SiH3)4⁺ at the neutral's structure is a mixture of spins (⟨S²⟩ is 0.91, against 0.75 for a pure doublet), which makes CCSD(T) and B2GP-PLYP-D3(BJ) less sure.", "ωB97M-V": 8.8, "PBE0-D3(BJ)": 8.57, "r²SCAN-D4": 8.47, "B2GP-PLYP-D3(BJ)": 9.31, "CCSD(T)": 8.94}, {"member": "TiF4 (X = F)", "note": "It's within the check.", "ωB97M-V": 15.35, "PBE0-D3(BJ)": 14.92, "r²SCAN-D4": 14.33, "B2GP-PLYP-D3(BJ)": 15.38, "CCSD(T)": 15.54}, {"member": "TiCl4 (X = Cl)", "note": "It's within the check.", "ωB97M-V": 11.83, "PBE0-D3(BJ)": 11.47, "r²SCAN-D4": 11.17, "B2GP-PLYP-D3(BJ)": 11.67, "CCSD(T)": 11.81}, {"member": "TiBr4 (X = Br)", "note": "It's within the check.", "ωB97M-V": 10.66, "PBE0-D3(BJ)": 10.33, "r²SCAN-D4": 10.1, "B2GP-PLYP-D3(BJ)": 10.49, "CCSD(T)": 10.61}, {"member": "TiI4 (X = I)", "note": "It's within the check.", "ωB97M-V": 9.32, "PBE0-D3(BJ)": 9.02, "r²SCAN-D4": 8.85, "B2GP-PLYP-D3(BJ)": 9.11, "CCSD(T)": 9.19}, {"member": "Ti(NCO)4 (X = NCO, isocyanato)", "ωB97M-V": 11.02, "PBE0-D3(BJ)": 10.57, "r²SCAN-D4": 10.13, "B2GP-PLYP-D3(BJ)": 10.8}, {"member": "Ti(NH2)4 (X = NH2, amido)", "note": "In the reference determinant of B2GP-PLYP-D3(BJ), Ti(NH2)4⁺ at the neutral's structure is a mixture of spins (⟨S²⟩ is 0.91, against 0.75 for a pure doublet), which makes B2GP-PLYP-D3(BJ) less sure.", "ωB97M-V": 9.01, "PBE0-D3(BJ)": 8.63, "r²SCAN-D4": 8.33, "B2GP-PLYP-D3(BJ)": 8.93, "CCSD(T)": 9.0}, {"member": "Ti(NHMe)4 (X = NHMe, methylamido)", "ωB97M-V": 8.02, "PBE0-D3(BJ)": 7.64, "r²SCAN-D4": 7.35, "B2GP-PLYP-D3(BJ)": 7.94}, {"member": "Ti(NMe2)4 (X = NMe2, dimethylamido)", "note": "In the reference determinant of B2GP-PLYP-D3(BJ), Ti(NMe2)4⁺ at the neutral's structure is a mixture of spins (⟨S²⟩ is 0.96, against 0.75 for a pure doublet), which makes B2GP-PLYP-D3(BJ) less sure.", "ωB97M-V": 7.5, "PBE0-D3(BJ)": 7.12, "r²SCAN-D4": 6.79, "B2GP-PLYP-D3(BJ)": 7.41}, {"member": "Ti(NEtMe)4 (X = NEtMe, ethylmethylamido)", "ωB97M-V": 7.33, "PBE0-D3(BJ)": 6.94, "r²SCAN-D4": 6.66, "B2GP-PLYP-D3(BJ)": 7.21}, {"member": "Ti(NEt2)4 (X = NEt2, diethylamido)", "ωB97M-V": 7.18, "PBE0-D3(BJ)": 6.78, "r²SCAN-D4": 6.49, "B2GP-PLYP-D3(BJ)": 7.07}, {"member": "Ti(OH)4 (X = OH, hydroxo)", "ωB97M-V": 11.43, "PBE0-D3(BJ)": 11.03, "r²SCAN-D4": 10.61, "B2GP-PLYP-D3(BJ)": 11.45, "CCSD(T)": 11.48}, {"member": "Ti(OMe)4 (X = OMe, methoxo)", "ωB97M-V": 9.78, "PBE0-D3(BJ)": 9.29, "r²SCAN-D4": 8.82, "B2GP-PLYP-D3(BJ)": 9.72, "CCSD(T)": 9.82}, {"member": "Ti(OEt)4 (X = OEt, ethoxo)", "ωB97M-V": 9.52, "PBE0-D3(BJ)": 8.97, "r²SCAN-D4": 8.53, "B2GP-PLYP-D3(BJ)": 9.57}, {"member": "Ti(OiPr)4 (X = OiPr, isopropoxo)", "ωB97M-V": 9.2, "PBE0-D3(BJ)": 8.71, "r²SCAN-D4": 8.3, "B2GP-PLYP-D3(BJ)": 9.16}, {"member": "Ti(OtBu)4 (X = OtBu, tert-butoxo)", "ωB97M-V": 9.07, "PBE0-D3(BJ)": 8.57, "r²SCAN-D4": 8.16, "B2GP-PLYP-D3(BJ)": 9.01}, {"member": "Ti(SH)4 (X = SH, sulfanyl)", "ωB97M-V": 9.84, "PBE0-D3(BJ)": 9.5, "r²SCAN-D4": 9.3, "B2GP-PLYP-D3(BJ)": 9.68, "CCSD(T)": 9.79}, {"member": "Ti(SMe)4 (X = SMe, methanethiolato)", "ωB97M-V": 8.72, "PBE0-D3(BJ)": 8.39, "r²SCAN-D4": 8.17, "B2GP-PLYP-D3(BJ)": 8.6}], "agreement": {"margin": 0.05, "all methods": {"on_each_member's_sign": {"agree": 23, "disagree": 0}, "on_each_pair's_order": {"agree": 231, "disagree": 13, "too_close_to_tell": 9}}, "PBE0-D3(BJ) against ωB97M-V": {"on_each_member's_sign": {"agree": 23, "disagree": 0}, "on_each_pair's_order": {"agree": 245, "disagree": 1, "too_close_to_tell": 7}, "mean_difference": -0.383, "mean_absolute_difference_as_percent_of_the_mean_size": 3.9, "mean_absolute_difference_in_changes_between_members_as_percent_of_their_mean_size": 4.6}, "r²SCAN-D4 against ωB97M-V": {"on_each_member's_sign": {"agree": 23, "disagree": 0}, "on_each_pair's_order": {"agree": 237, "disagree": 9, "too_close_to_tell": 7}, "mean_difference": -0.697, "mean_absolute_difference_as_percent_of_the_mean_size": 7.2, "mean_absolute_difference_in_changes_between_members_as_percent_of_their_mean_size": 12.2}, "B2GP-PLYP-D3(BJ) against ωB97M-V": {"on_each_member's_sign": {"agree": 23, "disagree": 0}, "on_each_pair's_order": {"agree": 241, "disagree": 5, "too_close_to_tell": 7}, "mean_difference": -0.0326, "mean_absolute_difference_as_percent_of_the_mean_size": 1.3, "mean_absolute_difference_in_changes_between_members_as_percent_of_their_mean_size": 8.6}, "CCSD(T) against ωB97M-V": {"on_each_member's_sign": {"agree": 12, "disagree": 0}, "on_each_pair's_order": {"agree": 63, "disagree": 0, "too_close_to_tell": 3}, "mean_difference": 0.0217, "mean_absolute_difference_as_percent_of_the_mean_size": 0.7, "mean_absolute_difference_in_changes_between_members_as_percent_of_their_mean_size": 6.0}}}, {"quantity": "the adiabatic ionisation energy, in eV", "methods_and_checks": ["Single points in PySCF, in a triple-zeta basis with diffuse functions (quadruple zeta for CCSD(T)), on ωB97X-D3(BJ) structures, with a shared spin–orbit shift and, unless the value is vertical, zero-point energy. A member may never have been made. Each ion has the lowest form that any start reached. Other isomers weren't searched for, and may lie lower. The check that follows covers only the members that are marked as within it. On 23 measured adiabatic ionisation energies of transition metals' compounds (small oxides, carbonyls, Cp compounds and three monofluorides), ωB97M-V is off by a mean of 0.22 eV (2.9%), which passes the limit of 5% that was set beforehand, as do its trends."], "members": [{"member": "TiH4 (X = H)", "note": "TiH4⁺ has 2 new H–H contacts at a bonding distance (0.81 Å). So this value isn't comparable with an intact ion's. ωB97M-V is 0.39 eV from CCSD(T) for this value, so the main value is unsure. In ωB97M-V, TiH4⁺ is a mixture of spins (⟨S²⟩ is 1.00, against 0.75 for a pure doublet), and no energy is corrected for that. Its own record has more doubts.", "ωB97M-V": 7.27, "PBE0-D3(BJ)": 7.21, "r²SCAN-D4": 7.54, "B2GP-PLYP-D3(BJ)": 7.34, "CCSD(T)": 7.67}, {"member": "TiMe4 (X = Me)", "note": "TiMe4⁺ has 2 new Ti–H contacts at a bonding distance (2.12, 2.19 Å) and 1 new C–C contact at a bonding distance (1.53 Å). So this value isn't comparable with an intact ion's.", "ωB97M-V": 7.04, "PBE0-D3(BJ)": 7.0, "r²SCAN-D4": 7.27, "B2GP-PLYP-D3(BJ)": 7.21, "CCSD(T)": 7.29}, {"member": "TiEt4 (X = Et)", "note": "TiEt4⁺ has 2 new Ti–C contacts at a bonding distance (2.42, 2.45 Å) and 3 new Ti–H contacts at a bonding distance (2.03, 2.06, 2.14 Å). So this value isn't comparable with an intact ion's.", "ωB97M-V": 7.48, "PBE0-D3(BJ)": 7.33, "r²SCAN-D4": 7.22, "B2GP-PLYP-D3(BJ)": 7.42}, {"member": "Ti(CF3)4 (X = CF3, trifluoromethyl)", "note": "Ti(CF3)4⁺ has 2 stretched or broken Ti–C bonds (3.48, 3.92 Å), 2 stretched or broken C–F bonds (2.89, 3.24 Å), 2 new Ti–F contacts at a bonding distance (1.75 Å) and 1 new C–C contact at a bonding distance (1.56 Å). Without the long bonds, its pieces are C2F6Ti (Hirshfeld charge +0.72) and C2F6 (Hirshfeld charge +0.27). DFT tends to favour such a sharing of the charge falsely. So this value isn't comparable with an intact ion's.", "ωB97M-V": 4.04, "PBE0-D3(BJ)": 4.37, "r²SCAN-D4": 4.22, "B2GP-PLYP-D3(BJ)": 4.2}, {"member": "Ti(vinyl)4 (X = vinyl, vinyl)", "note": "Ti(vinyl)4⁺ has 2 new Ti–C contacts at a bonding distance (2.30 Å), 2 new Ti–H contacts at a bonding distance (2.04 Å) and 1 new C–C contact at a bonding distance (1.47 Å). So this value isn't comparable with an intact ion's.", "ωB97M-V": 4.98, "PBE0-D3(BJ)": 4.85, "r²SCAN-D4": 4.95, "B2GP-PLYP-D3(BJ)": 5.21, "CCSD(T)": 5.2}, {"member": "Ti(SiH3)4 (X = SiH3, silyl)", "note": "Ti(SiH3)4⁺ has 1 stretched or broken Si–H bond (2.69 Å), 4 new Ti–H contacts at a bonding distance (1.91, 1.92, 1.98, 2.01 Å), 2 new Si–Si contacts at a bonding distance (2.31, 2.40 Å) and 1 new Si–H contact at a bonding distance (1.57 Å). So this value isn't comparable with an intact ion's. ωB97M-V is 0.44 eV from CCSD(T) for this value, so the main value is unsure.", "ωB97M-V": 5.0, "PBE0-D3(BJ)": 5.07, "r²SCAN-D4": 5.42, "B2GP-PLYP-D3(BJ)": 5.41, "CCSD(T)": 5.44}, {"member": "TiF4 (X = F)", "ωB97M-V": 14.38, "PBE0-D3(BJ)": 14.31, "r²SCAN-D4": 14.32, "B2GP-PLYP-D3(BJ)": 14.41, "CCSD(T)": 14.47}, {"member": "TiCl4 (X = Cl)", "ωB97M-V": 11.32, "PBE0-D3(BJ)": 11.15, "r²SCAN-D4": 11.11, "B2GP-PLYP-D3(BJ)": 11.29, "CCSD(T)": 11.39}, {"member": "TiBr4 (X = Br)", "ωB97M-V": 10.32, "PBE0-D3(BJ)": 10.17, "r²SCAN-D4": 10.17, "B2GP-PLYP-D3(BJ)": 10.27, "CCSD(T)": 10.38}, {"member": "TiI4 (X = I)", "ωB97M-V": 9.19, "PBE0-D3(BJ)": 9.05, "r²SCAN-D4": 9.05, "B2GP-PLYP-D3(BJ)": 9.08, "CCSD(T)": 9.17}, {"member": "Ti(NCO)4 (X = NCO, isocyanato)", "note": "In r²SCAN-D4 the adiabatic ionisation energy is above the vertical one, by up to 0.16 eV in electronic energy, which a method's own lowest structures and states couldn't give. These are single points on ωB97X-D3(BJ)'s, so at least one of the two values is poor there.", "ωB97M-V": 10.59, "PBE0-D3(BJ)": 10.46, "r²SCAN-D4": 10.25, "B2GP-PLYP-D3(BJ)": 10.65}, {"member": "Ti(NH2)4 (X = NH2, amido)", "ωB97M-V": 8.12, "PBE0-D3(BJ)": 7.9, "r²SCAN-D4": 7.77, "B2GP-PLYP-D3(BJ)": 8.03, "CCSD(T)": 8.14}, {"member": "Ti(NHMe)4 (X = NHMe, methylamido)", "ωB97M-V": 7.24, "PBE0-D3(BJ)": 7.02, "r²SCAN-D4": 6.88, "B2GP-PLYP-D3(BJ)": 7.13}, {"member": "Ti(NMe2)4 (X = NMe2, dimethylamido)", "ωB97M-V": 6.81, "PBE0-D3(BJ)": 6.64, "r²SCAN-D4": 6.5, "B2GP-PLYP-D3(BJ)": 6.71}, {"member": "Ti(NEtMe)4 (X = NEtMe, ethylmethylamido)", "ωB97M-V": 6.68, "PBE0-D3(BJ)": 6.51, "r²SCAN-D4": 6.38, "B2GP-PLYP-D3(BJ)": 6.59}, {"member": "Ti(NEt2)4 (X = NEt2, diethylamido)", "ωB97M-V": 6.64, "PBE0-D3(BJ)": 6.46, "r²SCAN-D4": 6.35, "B2GP-PLYP-D3(BJ)": 6.55}, {"member": "Ti(OH)4 (X = OH, hydroxo)", "ωB97M-V": 10.37, "PBE0-D3(BJ)": 10.25, "r²SCAN-D4": 10.19, "B2GP-PLYP-D3(BJ)": 10.34, "CCSD(T)": 10.42}, {"member": "Ti(OMe)4 (X = OMe, methoxo)", "ωB97M-V": 8.85, "PBE0-D3(BJ)": 8.69, "r²SCAN-D4": 8.56, "B2GP-PLYP-D3(BJ)": 8.82, "CCSD(T)": 8.92}, {"member": "Ti(OEt)4 (X = OEt, ethoxo)", "ωB97M-V": 8.59, "PBE0-D3(BJ)": 8.4, "r²SCAN-D4": 8.27, "B2GP-PLYP-D3(BJ)": 8.59}, {"member": "Ti(OiPr)4 (X = OiPr, isopropoxo)", "ωB97M-V": 8.49, "PBE0-D3(BJ)": 8.29, "r²SCAN-D4": 8.15, "B2GP-PLYP-D3(BJ)": 8.46}, {"member": "Ti(OtBu)4 (X = OtBu, tert-butoxo)", "ωB97M-V": 8.36, "PBE0-D3(BJ)": 8.15, "r²SCAN-D4": 8.01, "B2GP-PLYP-D3(BJ)": 8.33}, {"member": "Ti(SH)4 (X = SH, sulfanyl)", "ωB97M-V": 9.1, "PBE0-D3(BJ)": 8.91, "r²SCAN-D4": 8.87, "B2GP-PLYP-D3(BJ)": 8.99, "CCSD(T)": 9.13}, {"member": "Ti(SMe)4 (X = SMe, methanethiolato)", "ωB97M-V": 8.07, "PBE0-D3(BJ)": 7.84, "r²SCAN-D4": 7.79, "B2GP-PLYP-D3(BJ)": 7.94}], "agreement": {"margin": 0.05, "all methods": {"on_each_member's_sign": {"agree": 23, "disagree": 0}, "on_each_pair's_order": {"agree": 244, "disagree": 2, "too_close_to_tell": 7}}, "PBE0-D3(BJ) against ωB97M-V": {"on_each_member's_sign": {"agree": 23, "disagree": 0}, "on_each_pair's_order": {"agree": 247, "disagree": 0, "too_close_to_tell": 6}, "mean_difference": -0.126, "mean_absolute_difference_as_percent_of_the_mean_size": 2.0, "mean_absolute_difference_in_changes_between_members_as_percent_of_their_mean_size": 4.3}, "r²SCAN-D4 against ωB97M-V": {"on_each_member's_sign": {"agree": 23, "disagree": 0}, "on_each_pair's_order": {"agree": 245, "disagree": 2, "too_close_to_tell": 6}, "mean_difference": -0.16, "mean_absolute_difference_as_percent_of_the_mean_size": 3.1, "mean_absolute_difference_in_changes_between_members_as_percent_of_their_mean_size": 9.3}, "B2GP-PLYP-D3(BJ) against ωB97M-V": {"on_each_member's_sign": {"agree": 23, "disagree": 0}, "on_each_pair's_order": {"agree": 247, "disagree": 1, "too_close_to_tell": 5}, "mean_difference": 0.00174, "mean_absolute_difference_as_percent_of_the_mean_size": 1.2, "mean_absolute_difference_in_changes_between_members_as_percent_of_their_mean_size": 5.4}, "CCSD(T) against ωB97M-V": {"on_each_member's_sign": {"agree": 12, "disagree": 0}, "on_each_pair's_order": {"agree": 63, "disagree": 0, "too_close_to_tell": 3}, "mean_difference": 0.14, "mean_absolute_difference_as_percent_of_the_mean_size": 1.6, "mean_absolute_difference_in_changes_between_members_as_percent_of_their_mean_size": 5.4}}}, {"quantity": "the adiabatic electron affinity, in eV", "methods_and_checks": ["Single points in PySCF, in a triple-zeta basis with diffuse functions (quadruple zeta for CCSD(T)), on ωB97X-D3(BJ) structures, with a shared spin–orbit shift and, unless the value is vertical, zero-point energy. A member may never have been made. Each ion has the lowest form that any start reached. Other isomers weren't searched for, and may lie lower. The check that follows covers only the members that are marked as within it. On 36 measured adiabatic electron affinities of transition metals' compounds (mostly oxides and carbonyls, with only two halides), ωB97M-V is off by a mean of 0.20 eV (9.8%), which passes the limit of 12% that was set beforehand, as do its trends."], "members": [{"member": "TiH4 (X = H)", "note": "It's within the check.", "ωB97M-V": 1.79, "PBE0-D3(BJ)": 1.72, "r²SCAN-D4": 1.55, "B2GP-PLYP-D3(BJ)": 1.63, "CCSD(T)": 1.69}, {"member": "TiMe4 (X = Me)", "ωB97M-V": 0.82, "PBE0-D3(BJ)": 0.65, "r²SCAN-D4": 0.4, "B2GP-PLYP-D3(BJ)": 0.6, "CCSD(T)": 0.72}, {"member": "TiEt4 (X = Et)", "ωB97M-V": 0.78, "PBE0-D3(BJ)": 0.62, "r²SCAN-D4": 0.4, "B2GP-PLYP-D3(BJ)": 0.5}, {"member": "Ti(CF3)4 (X = CF3, trifluoromethyl)", "ωB97M-V": 4.13, "PBE0-D3(BJ)": 3.83, "r²SCAN-D4": 3.5, "B2GP-PLYP-D3(BJ)": 3.95}, {"member": "Ti(vinyl)4 (X = vinyl, vinyl)", "ωB97M-V": 1.37, "PBE0-D3(BJ)": 1.28, "r²SCAN-D4": 1.14, "B2GP-PLYP-D3(BJ)": 1.03}, {"member": "Ti(SiH3)4 (X = SiH3, silyl)", "ωB97M-V": 3.17, "PBE0-D3(BJ)": 3.03, "r²SCAN-D4": 2.8, "B2GP-PLYP-D3(BJ)": 2.71, "CCSD(T)": 2.93}, {"member": "TiF4 (X = F)", "ωB97M-V": 1.76, "PBE0-D3(BJ)": 1.57, "r²SCAN-D4": 1.15, "B2GP-PLYP-D3(BJ)": 1.63, "CCSD(T)": 1.65}, {"member": "TiCl4 (X = Cl)", "note": "ωB97M-V is 0.38 eV from CCSD(T) for this value, so the main value is unsure. CCSD(T) is unsure, since its triples move it by 0.69 eV for this value.", "ωB97M-V": 3.11, "PBE0-D3(BJ)": 2.84, "r²SCAN-D4": 2.45, "B2GP-PLYP-D3(BJ)": 2.64, "CCSD(T)": 2.73}, {"member": "TiBr4 (X = Br)", "note": "ωB97M-V is 0.48 eV from CCSD(T) for this value, so the main value is unsure. CCSD(T) is unsure, since its triples move it by 0.78 eV for this value.", "ωB97M-V": 3.28, "PBE0-D3(BJ)": 2.97, "r²SCAN-D4": 2.58, "B2GP-PLYP-D3(BJ)": 2.61, "CCSD(T)": 2.8}, {"member": "TiI4 (X = I)", "note": "ωB97M-V is 0.63 eV from CCSD(T) for this value, so the main value is unsure. CCSD(T) is unsure, since its triples move it by 0.87 eV for this value.", "ωB97M-V": 3.53, "PBE0-D3(BJ)": 3.15, "r²SCAN-D4": 2.8, "B2GP-PLYP-D3(BJ)": 2.53, "CCSD(T)": 2.89}, {"member": "Ti(NCO)4 (X = NCO, isocyanato)", "ωB97M-V": 3.15, "PBE0-D3(BJ)": 2.86, "r²SCAN-D4": 2.47, "B2GP-PLYP-D3(BJ)": 2.81}, {"member": "Ti(NH2)4 (X = NH2, amido)", "ωB97M-V": 0.3, "PBE0-D3(BJ)": 0.11, "r²SCAN-D4": -0.14, "B2GP-PLYP-D3(BJ)": 0.08, "CCSD(T)": 0.13}, {"member": "Ti(NHMe)4 (X = NHMe, methylamido)", "ωB97M-V": 0.33, "PBE0-D3(BJ)": 0.16, "r²SCAN-D4": 0.01, "B2GP-PLYP-D3(BJ)": -0.01}, {"member": "Ti(NMe2)4 (X = NMe2, dimethylamido)", "ωB97M-V": 0.54, "PBE0-D3(BJ)": 0.37, "r²SCAN-D4": 0.13, "B2GP-PLYP-D3(BJ)": 0.12}, {"member": "Ti(NEtMe)4 (X = NEtMe, ethylmethylamido)", "ωB97M-V": 0.6, "PBE0-D3(BJ)": 0.4, "r²SCAN-D4": 0.19, "B2GP-PLYP-D3(BJ)": 0.14}, {"member": "Ti(NEt2)4 (X = NEt2, diethylamido)", "ωB97M-V": 0.7, "PBE0-D3(BJ)": 0.5, "r²SCAN-D4": 0.3, "B2GP-PLYP-D3(BJ)": 0.24}, {"member": "Ti(OH)4 (X = OH, hydroxo)", "ωB97M-V": 0.51, "PBE0-D3(BJ)": 0.31, "r²SCAN-D4": 0.03, "B2GP-PLYP-D3(BJ)": 0.32, "CCSD(T)": 0.36}, {"member": "Ti(OMe)4 (X = OMe, methoxo)", "ωB97M-V": 0.5, "PBE0-D3(BJ)": 0.32, "r²SCAN-D4": 0.04, "B2GP-PLYP-D3(BJ)": 0.16, "CCSD(T)": 0.23}, {"member": "Ti(OEt)4 (X = OEt, ethoxo)", "ωB97M-V": 0.57, "PBE0-D3(BJ)": 0.36, "r²SCAN-D4": 0.08, "B2GP-PLYP-D3(BJ)": 0.21}, {"member": "Ti(OiPr)4 (X = OiPr, isopropoxo)", "ωB97M-V": 0.6, "PBE0-D3(BJ)": 0.39, "r²SCAN-D4": 0.11, "B2GP-PLYP-D3(BJ)": 0.24}, {"member": "Ti(OtBu)4 (X = OtBu, tert-butoxo)", "ωB97M-V": 0.64, "PBE0-D3(BJ)": 0.42, "r²SCAN-D4": 0.16, "B2GP-PLYP-D3(BJ)": 0.27}, {"member": "Ti(SH)4 (X = SH, sulfanyl)", "note": "ωB97M-V is 0.38 eV from CCSD(T) for this value, so the main value is unsure. CCSD(T) is unsure, since its triples move it by 0.63 eV for this value.", "ωB97M-V": 2.7, "PBE0-D3(BJ)": 2.48, "r²SCAN-D4": 2.18, "B2GP-PLYP-D3(BJ)": 2.15, "CCSD(T)": 2.32}, {"member": "Ti(SMe)4 (X = SMe, methanethiolato)", "ωB97M-V": 2.27, "PBE0-D3(BJ)": 2.03, "r²SCAN-D4": 1.75, "B2GP-PLYP-D3(BJ)": 1.65}], "agreement": {"margin": 0.05, "all methods": {"on_each_member's_sign": {"agree": 19, "disagree": 1, "too_close_to_tell": 3}, "on_each_pair's_order": {"agree": 213, "disagree": 15, "too_close_to_tell": 25}}, "PBE0-D3(BJ) against ωB97M-V": {"on_each_member's_sign": {"agree": 23, "disagree": 0}, "on_each_pair's_order": {"agree": 233, "disagree": 1, "too_close_to_tell": 19}, "mean_difference": -0.208, "mean_absolute_difference_as_percent_of_the_mean_size": 12.9, "mean_absolute_difference_in_changes_between_members_as_percent_of_their_mean_size": 5.5}, "r²SCAN-D4 against ωB97M-V": {"on_each_member's_sign": {"agree": 19, "disagree": 1, "too_close_to_tell": 3}, "on_each_pair's_order": {"agree": 230, "disagree": 1, "too_close_to_tell": 22}, "mean_difference": -0.481, "mean_absolute_difference_as_percent_of_the_mean_size": 29.8, "mean_absolute_difference_in_changes_between_members_as_percent_of_their_mean_size": 11.3}, "B2GP-PLYP-D3(BJ) against ωB97M-V": {"on_each_member's_sign": {"agree": 22, "disagree": 0, "too_close_to_tell": 1}, "on_each_pair's_order": {"agree": 218, "disagree": 10, "too_close_to_tell": 25}, "mean_difference": -0.389, "mean_absolute_difference_as_percent_of_the_mean_size": 24.1, "mean_absolute_difference_in_changes_between_members_as_percent_of_their_mean_size": 14.9}, "CCSD(T) against ωB97M-V": {"on_each_member's_sign": {"agree": 11, "disagree": 0}, "on_each_pair's_order": {"agree": 51, "disagree": 1, "too_close_to_tell": 3}, "mean_difference": -0.275, "mean_absolute_difference_as_percent_of_the_mean_size": 14.1, "mean_absolute_difference_in_changes_between_members_as_percent_of_their_mean_size": 13.7}}}, {"quantity": "the peak of the total cross section for ionisation by electrons, in Å²", "methods_and_checks": ["The binary-encounter-Bethe (BEB) model, on PySCF's Hartree–Fock orbitals with its threshold moved to DFT's ionisation energy, or on G₀W₀'s levels from ωB97X-D3(BJ). Both have core potentials beyond Ne. On 1 measured peak cross section of a transition metal's compound, BEB on Hartree–Fock's levels is off by 0.30 Å² (2.0%), but that is too few to judge."], "members": [{"member": "TiH4 (X = H)", "BEB on Hartree–Fock's levels": 5.97, "BEB on G₀W₀'s levels": 5.9}, {"member": "TiMe4 (X = Me)", "BEB on Hartree–Fock's levels": 16.6, "BEB on G₀W₀'s levels": 18.0}, {"member": "TiEt4 (X = Et)", "BEB on Hartree–Fock's levels": 27.2, "BEB on G₀W₀'s levels": 30.1}, {"member": "Ti(CF3)4 (X = CF3, trifluoromethyl)", "BEB on Hartree–Fock's levels": 18.6, "BEB on G₀W₀'s levels": 23.0}, {"member": "Ti(vinyl)4 (X = vinyl, vinyl)", "BEB on Hartree–Fock's levels": 23.1, "BEB on G₀W₀'s levels": 26.2}, {"member": "Ti(SiH3)4 (X = SiH3, silyl)", "BEB on Hartree–Fock's levels": 22.5, "BEB on G₀W₀'s levels": 23.9}, {"member": "TiF4 (X = F)", "BEB on Hartree–Fock's levels": 6.53, "BEB on G₀W₀'s levels": 7.68}, {"member": "TiCl4 (X = Cl)", "BEB on Hartree–Fock's levels": 14.7, "BEB on G₀W₀'s levels": 16.5}, {"member": "TiBr4 (X = Br)", "BEB on Hartree–Fock's levels": 18.1, "BEB on G₀W₀'s levels": 20.1}, {"member": "TiI4 (X = I)", "BEB on Hartree–Fock's levels": 23.4, "BEB on G₀W₀'s levels": 25.6}, {"member": "Ti(NCO)4 (X = NCO, isocyanato)", "BEB on Hartree–Fock's levels": 18.3, "BEB on G₀W₀'s levels": 21.3}, {"member": "Ti(NH2)4 (X = NH2, amido)", "BEB on Hartree–Fock's levels": 14.4, "BEB on G₀W₀'s levels": 16.3}, {"member": "Ti(NHMe)4 (X = NHMe, methylamido)", "BEB on Hartree–Fock's levels": 25.0, "BEB on G₀W₀'s levels": 28.5}, {"member": "Ti(NMe2)4 (X = NMe2, dimethylamido)", "BEB on Hartree–Fock's levels": 35.1, "BEB on G₀W₀'s levels": 40.3}, {"member": "Ti(NEtMe)4 (X = NEtMe, ethylmethylamido)", "BEB on Hartree–Fock's levels": 45.3, "BEB on G₀W₀'s levels": 52.2}, {"member": "Ti(NEt2)4 (X = NEt2, diethylamido)", "BEB on Hartree–Fock's levels": 55.5, "BEB on G₀W₀'s levels": 64.3}, {"member": "Ti(OH)4 (X = OH, hydroxo)", "BEB on Hartree–Fock's levels": 10.4, "BEB on G₀W₀'s levels": 11.9}, {"member": "Ti(OMe)4 (X = OMe, methoxo)", "BEB on Hartree–Fock's levels": 20.3, "BEB on G₀W₀'s levels": 23.5}, {"member": "Ti(OEt)4 (X = OEt, ethoxo)", "BEB on Hartree–Fock's levels": 29.6, "BEB on G₀W₀'s levels": 34.9}, {"member": "Ti(OiPr)4 (X = OiPr, isopropoxo)", "BEB on Hartree–Fock's levels": 39.6, "BEB on G₀W₀'s levels": 46.5}, {"member": "Ti(OtBu)4 (X = OtBu, tert-butoxo)", "BEB on Hartree–Fock's levels": 49.6, "BEB on G₀W₀'s levels": 58.3}, {"member": "Ti(SH)4 (X = SH, sulfanyl)", "BEB on Hartree–Fock's levels": 18.6, "BEB on G₀W₀'s levels": 20.7}, {"member": "Ti(SMe)4 (X = SMe, methanethiolato)", "BEB on Hartree–Fock's levels": 29.2, "BEB on G₀W₀'s levels": 33.6}], "agreement": {"BEB on G₀W₀'s levels against BEB on Hartree–Fock's levels": {"on_each_member's_sign": {"agree": 23, "disagree": 0}, "on_each_pair's_order": {"agree": 250, "disagree": 2, "too_close_to_tell": 1}, "mean_difference": 3.55, "mean_absolute_difference_as_percent_of_the_mean_size": 14.4, "mean_absolute_difference_in_changes_between_members_as_percent_of_their_mean_size": 18.6}}}, {"quantity": "the mean static electronic polarisability, in Å³", "methods_and_checks": ["ωB97M-V without its VV10 term, in PySCF, with all electrons in x2c-TZVPPall and diffuse functions. The polarisability is the electronic part alone, from the dipole in small static fields. The check that follows covers only the members that are marked as within it. On 16 measured polarisabilities (of hydrides, halides, three metallocenes and OsO4), ωB97M-V is off by a mean of 0.31 Å³ (3.6%), which passes the limit of 6% that was set beforehand, as do its trends."], "members": [{"member": "TiH4 (X = H)", "ωB97M-V": 6.95}, {"member": "TiMe4 (X = Me)", "ωB97M-V": 14.5}, {"member": "TiEt4 (X = Et)", "ωB97M-V": 21.8}, {"member": "Ti(CF3)4 (X = CF3, trifluoromethyl)", "ωB97M-V": 16.0}, {"member": "Ti(vinyl)4 (X = vinyl, vinyl)", "ωB97M-V": 21.3}, {"member": "Ti(SiH3)4 (X = SiH3, silyl)", "ωB97M-V": 28.0}, {"member": "TiF4 (X = F)", "ωB97M-V": 4.89}, {"member": "TiCl4 (X = Cl)", "ωB97M-V": 13.9}, {"member": "TiBr4 (X = Br)", "ωB97M-V": 18.6}, {"member": "TiI4 (X = I)", "ωB97M-V": 27.1}, {"member": "Ti(NCO)4 (X = NCO, isocyanato)", "ωB97M-V": 21.1}, {"member": "Ti(NH2)4 (X = NH2, amido)", "ωB97M-V": 11.7}, {"member": "Ti(NHMe)4 (X = NHMe, methylamido)", "ωB97M-V": 19.3}, {"member": "Ti(NMe2)4 (X = NMe2, dimethylamido)", "ωB97M-V": 27.4}, {"member": "Ti(NEtMe)4 (X = NEtMe, ethylmethylamido)", "ωB97M-V": 34.2}, {"member": "Ti(NEt2)4 (X = NEt2, diethylamido)", "ωB97M-V": 41.0}, {"member": "Ti(OH)4 (X = OH, hydroxo)", "ωB97M-V": 8.0}, {"member": "Ti(OMe)4 (X = OMe, methoxo)", "ωB97M-V": 16.4}, {"member": "Ti(OEt)4 (X = OEt, ethoxo)", "ωB97M-V": 23.3}, {"member": "Ti(OiPr)4 (X = OiPr, isopropoxo)", "ωB97M-V": 30.3}, {"member": "Ti(OtBu)4 (X = OtBu, tert-butoxo)", "ωB97M-V": 37.7}, {"member": "Ti(SH)4 (X = SH, sulfanyl)", "ωB97M-V": 19.2}, {"member": "Ti(SMe)4 (X = SMe, methanethiolato)", "ωB97M-V": 26.8}]}]}